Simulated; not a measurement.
{"formula": "Sn2P2Se6", "space_group": "P2_1/c", "property": "point defect", "of": {"defect": "Se vacancy", "site": ["Se", "4e", 0.1048, 0.1881, 0.9412]}, "method": {"name": "HSE06 supercell at one k-point, with the atoms held where r²SCAN+rVV10 left them after a search in PBEsol, and corrected for its size", "program": "VASP 6.6.1, with our DFT code for the band gap and the permittivities, and pydefect 0.10.1 for the correction", "known_error": "Seven anion vacancies' levels were 0.5 eV from measured ones on average."}, "notes": ["Only the nearest neighbours are listed, so longer bonds may be left out.", "The remaining notes are on the crystal's structure and ground state.", "The gap in r²SCAN+rVV10 is typically 20 to 30% too narrow, by our tests."], "caution": "Some of these results are doubtful; see the notes after them.", "structure": {"cell": {"a": 6.852, "b": 7.673, "c": 11.909, "beta": 124.36}, "sites": [["Sn", "4e", 0.2482, 0.128, 0.2891], ["P", "4e", 0.1224, 0.6062, 0.0673], ["Se", "4e", 0.1048, 0.1881, 0.9412], ["Se", "4e", 0.2912, 0.6985, 0.9646], ["Se", "4e", 0.3783, 0.0065, 0.7669]], "relaxed_in": "r²SCAN+rVV10", "starting_structure": "a measured one from the Crystallography Open Database"}, "values": {"host_band_gap_eV": 1.71, "stable_charges": [2, 0, -2], "transition_levels": [{"charges": "+2/0", "above_valence_band_eV": 0.23, "below_conduction_band_eV": 1.48}, {"charges": "0/-2", "above_valence_band_eV": 1.5, "below_conduction_band_eV": 0.21}]}, "ground_state": {"method": "r²SCAN+rVV10", "program": "our DFT code", "energy_above_hull_meV_per_atom": 12, "magnetic_order": "none"}, "notes_on_the_results": {"notes": ["Charges from +2 to −2 were calculated, in a supercell of 60 atoms whose images lie 10.3 Å apart. There, at one mean-value k-point, away from Γ, VASP relaxed twelve defect structures with PBEsol, and then, with r²SCAN+rVV10, the best at each charge that the defect held. A relaxation stops, often at its first step in the second functional, once it is predicted to gain under 4 meV more in the first or 8 meV in the second, and that gain is counted. One that runs out of steps may have up to 50 meV left. The size correction (after Kumagai and Oba) uses a static permittivity of 29 to 60 by axis. Of three sites it is on the one that is lowest at a charge of 0, by 0.09 and 0.33 eV in PBEsol. Its other charges were started only there, and on another site its levels may differ.", "VASP then ran HSE06 on five of the defect's structures and on the perfect cell, with the atoms held. Those are the states that were stable in r²SCAN or might become so, and the hybrid hasn't tested any other charge. The valence-band top is the perfect cell's highest level, moved by r²SCAN's step from its k-point to the true top, and the gap of 1.7 eV is HSE06's by our DFT code. These values leave out spin–orbit coupling, which narrows the ground state's gap by 0.03 eV.", "As the Fermi level rises through the gap, the defect's charge goes from +2 to 0, then −2. (+2/0) lies 0.23 eV above the valence-band top and 1.48 eV below the conduction-band bottom. It takes more than one electron at once (negative U), and there the charge +1 lies 0.31 eV higher. (0/−2) lies 1.50 eV above the valence-band top and 0.21 eV below the conduction-band bottom. It takes more than one electron at once (negative U), and there the charge −1 lies 0.36 eV higher.", "Counting from the valence-band top, the study from r²SCAN+rVV10's energies, in the same gap, has (+2/0) at 0.13 eV; (0/−2) at 1.38 eV.", "At a charge of 0, its nearest P (at first 2.18 Å away) moves about 0.35 Å inwards, and one Se and one Sn have formed a bond of 2.97 Å. At a charge of −2, one P atom nearby moves 1.0 Å towards the site, and then has 1 P at 2.20 Å and 1 Se at 2.26 Å. At a charge of +2, one P atom nearby moves 1.1 Å away from the site, and then has 3 Se at 2.14 to 2.34 Å and 1 P at 2.17 Å, and 6 atoms have between them formed 1 P–Se bond of 2.34 Å and 2 Se–Sn bonds of 2.90 to 3.11 Å.", "That near the valence-band top, and at so high a charge, (+2/0) may not lie in the gap at all, given the error of the correction for the cell's size. That near the conduction-band bottom, and at so high a charge, (0/−2) may not lie in the gap at all, given the error of the correction for the cell's size.", "Another form of this crystal is 2 meV per atom lower, so this one may be unstable to a distortion that this supercell can't hold."]}, "run_times": {"this_property": ["Our DFT code, r²SCAN single point (20 atoms, 24 k-points): 20 s on 4 vCPUs (AMD EPYC).", "Our DFT code, r²SCAN single point (20 atoms, 72 k-points): 13 s on 16 vCPUs (AMD EPYC).", "Our DFT code, r²SCAN single point with band energies, 3 runs (20 atoms, 24 k-points): from 14 s (bands at 44 k-points) to 22 s (bands at 71 k-points) on 16 vCPUs (AMD EPYC), summing to 52 s.", "Our DFT code, HSE06 single point with band energies (20 atoms, 36 k-points, bands at 6 k-points): 5.8 min on 32 vCPUs (AMD EPYC).", "Our DFT code, r²SCAN single point with band energies (20 atoms, 36 k-points, bands at 4 k-points): 24 s on 4 vCPUs (AMD EPYC).", "Our DFT code, r²SCAN DFPT Γ-point phonons, permittivity and Born charges with their ground state (20 atoms, 36 k-points, further k-points of its own for the field's response): 3.4 min on 16 vCPUs (AMD EPYC).", "Our DFT code, r²SCAN DFPT Γ-point phonons with their ground state (20 atoms, 120 k-points): 3.2 min on 16 vCPUs (AMD EPYC).", "pydefect, finite-size charge corrections, 16 runs: 2 to 3 s each on 4 vCPUs (AMD EPYC), summing to 34 s.", "Its runs, timed or not, include those on the perfect crystal, and the semilocal search for the defect's structures."]}}